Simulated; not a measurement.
{"formula": "FrNa2F3", "space_group": "I4/mmm", "property": "band gap", "method": {"name": "HSE06, without phonons or spin–orbit coupling, but for the values that name the coupling", "program": "dft"}, "notes": ["The change that spin–orbit coupling makes to the gap is from HSE06 made self-consistent with it.", "Coordinates of k are in the reciprocal axes of the conventional cell.", "The remaining notes are on the crystal's structure and ground state.", "Nearly all the compounds of Fr from which the hull is built are copies of like elements' compounds, so a missing competing phase is likelier than usual."], "values": {"band_gap_eV": 7.31, "gap_type": "indirect", "valence_top_at": "zone-boundary point k = (0.5, 0.5, 0)", "conduction_bottom_at": "Γ", "least_direct_gap_eV": 7.51, "least_direct_gap_at": "Γ", "band_gap_with_spin_orbit_eV": 6.97, "least_direct_gap_with_spin_orbit_eV": 7.19}, "structure": {"cell": {"a": 4.334, "c": 11.349}, "sites": [["Fr", "2a", 0, 0, 0], ["Na", "4e", 0, 0, 0.3058], ["F", "2b", 0, 0, 0.5], ["F", "4d", 0, 0.5, 0.25]], "relaxed_in": "r²SCAN", "starting_structure": "a guess, made by putting other elements into another crystal's structure, with its cell estimated from like compounds, by learned potentials and a fit to DFT's volumes"}, "ground_state": {"method": "r²SCAN", "program": "dft", "energy_above_hull_meV_per_atom": 31, "band_gap_eV": 6.2, "band_gap_with_spin_orbit_eV": 5.95, "magnetic_order": "none"}, "notes_on_the_results": {"on_the_method": {"known_error": "In our tests on 19 halides to which it gave over 6 eV, HSE06 was 2 eV narrower than the measured gap on average."}}, "run_times": {"this_property": ["HSE06 single point with band energies (6 atoms, 75 k-points, bands at 4 k-points): 6 s on 16 vCPUs (Intel Xeon).", "HSE06 single point (6 atoms, 32 k-points): 6 s on 16 vCPUs (Intel Xeon).", "HSE06+SOC single point (6 atoms, 32 k-points): 1.7 min on 16 vCPUs (Intel Xeon).", "Together these used 31 vCPU-minutes."]}}